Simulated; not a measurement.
{"material": "amorphous SiO₂/largely crystalline HfO₂ with an oxide layer of 75% Sr and 25% Ho", "family": "dipole layers between amorphous silica and largely crystalline hafnia", "design": {"dopant": "Sr", "codopant": "Ho", "share": 25}, "added_cations_1e14_per_cm2": {"Ho": 1.81, "Sr": 5.44}, "method": "Learned potentials made this structure. NEP89 quenched the two films, and PET-MAD relaxed them, and then, with every mass set to 25 u, melted the middle of the stack at 5000 K, held it at 3200 K for 4.5 ps, cooled it to 1400 K in 9 ps and then to 100 K, and relaxed it. r²SCAN in our DFT code at 500 eV (PAW, Γ point, dipole correction) then relaxed it for up to 12 steps, towards 0.12 eV/Å. Atoms tagged 0 stayed where the potentials put them, and those tagged 2 moved as one body. The undoped stacks' and crystalline oxides' values were calculated beforehand in our DFT code, with the same PAW files. A threshold shift is the vacuum step of a blank, which is the same stack with a layer of HfO₂, less this stack's. The learned potential is poor for open 4f shells, so it melted Y in place of Ho, and only the DFT relaxation tells the two apart. There Ho is trivalent, with its 4f electrons held in the core, so their levels are left out of the gap.", "check_against_measurements": "This method missed its check: for six elements, differences between mean shifts were 0.32 V off, where 0.25 was allowed and predicting no change gives 0.44. That supports a large change's direction, and not its size. The other quantities are unchecked. No measured shift was compared for Ho. Measured with Sr alone, in other stacks: the most negative of five caps of unknown dose (Kirsch et al., Applied Physics Letters, 2008), whose shifts were 0.25 to 0.6 V in size (Sivasubramani et al., VLSI Symposium 2007).", "limits": "There is no silicon channel, gate metal or fixed charge, and the layer was put at the interface by hand. The potentials have no explicit long-range electrostatics. PET-MAD's energies favour large dipoles more than r²SCAN's do, so it probably exaggerates differences between layers. The slab's free faces can set its gap. The melt's height is fixed by an assumed volume for each oxide, which the added thickness mostly repeats.", "note": "This is one small glass. Its step scatters from glass to glass by 0.6 to 1.2 V, depending on the layer, so only the mean of many is a prediction. A state's shares are as our DFT code divides it among the atoms, and another division would give other shares.", "caution": "Some of these results are doubtful; see the notes after them.", "zero_of_the_shifts": "The blank only adds HfO₂ to HfO₂, which should shift nothing, yet its vacuum step lies 0.26 ± 0.05 V from that of the stack with no layer, for an unknown cause. So the zero of these shifts is unsure by about that much, and those from the blank were mostly more negative than the measured ones.", "threshold_shift_of_all_cells_V": {"mean": -0.954, "standard_error": 0.081, "cells": 128, "mean_from_the_stack_with_no_layer": -0.689}, "r2SCAN": {"vacuum_step_hafnia_less_silica_eV": -0.912, "slab_gap_eV": 4.016, "highest_filled_state_shares": {"O": 0.95, "Si": 0.0, "Hf": 0.04, "Ho": 0.0, "Sr": 0.01}, "lowest_empty_state_shares": {"O": 0.56, "Si": 0.06, "Hf": 0.16, "Ho": 0.01, "Sr": 0.22}, "threshold_shift_V": -0.004, "largest_force_left_eV_per_angstrom": 0.096, "dopants": {"Ho": {"effective_coordination_number": 5.25, "oxygen_bond_angstrom": 2.214, "share_of_its_oxygens_on_Si": 0.3, "share_of_its_oxygens_on_Hf": 0.6}, "Sr": {"effective_coordination_number": 4.58, "oxygen_bond_angstrom": 2.5, "share_of_its_oxygens_on_Si": 0.7, "share_of_its_oxygens_on_Hf": 0.35}}, "Si_O_Si_bridges": 41, "oxygens_on_one_Si": 14, "O_O_bonds": 0}, "structure_from_the_learned_potentials": {"cell_angstrom": [10.5, 10.5, 30.0], "elements": "O O O O O O O O O O Si O O Si O Si O Si Si Si O O Si O Si Si O O O O O O O O O Si Si Si Si O O O O Si Si Si Si O O O O O O Si O Si Si Si O Si Si O O O Si O O O O O O O O O Hf O O Hf O O O O Hf Hf O Hf Hf O O O O O O O Hf Hf Hf O O O Hf O O O O Hf O O O O O Hf Hf O O O O Hf O O O Hf Hf O O Hf Hf O O O Hf O Hf O O Hf Hf O Hf O Hf O O O O O O Ho O Sr O Ho Sr Sr Sr O Sr O O Sr O", "tags": "11111101011001100110110011000111111010000000110010101101010001010100000021221212222211112112111112211221111222121222221121212211222221111121221111111111111111111", "positions_angstrom": [[2.804, 4.622, 12.792], [3.163, 10.119, 14.226], [9.573, 10.274, 11.159], [1.527, 0.223, 10.284], [9.679, 3.741, 10.425], [1.349, 5.174, 10.715], [4.453, 9.65, 7.132], [9.923, 8.476, 13.028], [8.537, 1.467, 6.684], [8.674, 6.612, 14.293], [2.577, 5.785, 11.623], [7.376, 3.233, 5.371], [0.946, 4.693, 7.373], [4.49, 0.393, 14.773], [5.871, 0.132, 11.034], [6.876, 3.673, 9.294], [5.668, 2.308, 6.896], [6.346, 10.36, 12.617], [2.131, 3.096, 13.032], [7.638, 4.477, 6.412], [7.413, 4.79, 10.351], [6.95, 2.134, 9.828], [7.037, 1.801, 6.156], [3.736, 7.984, 9.191], [1.89, 8.754, 17.515], [0.067, 10.333, 9.872], [4.227, 7.091, 6.785], [0.634, 2.072, 6.964], [2.06, 8.692, 7.266], [6.182, 7.295, 16.953], [2.403, 7.218, 12.26], [3.839, 5.651, 10.557], [7.897, 10.452, 13.007], [0.909, 2.897, 11.944], [9.394, 6.05, 11.68], [10.15, 5.696, 7.396], [8.931, 7.163, 12.82], [1.544, 3.213, 7.702], [5.978, 0.838, 9.543], [6.539, 0.26, 5.779], [0.088, 8.867, 9.098], [5.784, 6.479, 8.761], [7.687, 3.846, 7.91], [4.573, 2.698, 8.022], [6.078, 7.521, 12.47], [4.669, 6.848, 9.872], [0.469, 8.68, 7.516], [9.09, 5.178, 6.271], [5.352, 7.641, 11.056], [5.279, 3.87, 8.936], [5.647, 8.976, 13.094], [10.352, 9.984, 6.74], [2.475, 2.48, 17.635], [9.499, 10.07, 12.747], [9.738, 0.863, 8.871], [0.794, 3.663, 10.533], [5.798, 6.813, 7.154], [9.01, 5.22, 10.332], [4.536, 1.378, 8.978], [9.944, 0.983, 7.27], [3.575, 8.362, 7.602], [5.823, 6.242, 13.375], [6.461, 5.6, 6.325], [0.602, 9.047, 16.551], [6.073, 9.755, 6.995], [5.542, 0.931, 13.527], [9.519, 5.755, 8.89], [6.605, 8.215, 6.843], [3.15, 3.108, 7.361], [6.627, 10.364, 8.411], [1.504, 2.949, 9.29], [10.481, 7.232, 6.999], [4.662, 1.352, 22.812], [8.164, 3.988, 15.466], [1.16, 8.073, 24.202], [1.157, 9.327, 22.618], [6.428, 0.003, 20.983], [6.408, 5.488, 23.101], [5.456, 10.043, 18.698], [1.162, 6.601, 22.814], [6.408, 4.114, 24.571], [8.156, 9.329, 22.619], [9.909, 5.49, 23.101], [4.661, 2.821, 24.203], [4.926, 4.798, 18.771], [1.306, 4.147, 20.63], [9.836, 1.129, 19.044], [9.906, 4.896, 20.905], [8.159, 6.604, 22.811], [7.755, 4.842, 18.523], [8.217, 10.329, 18.865], [1.162, 4.076, 22.622], [6.402, 7.906, 20.777], [2.973, 10.042, 17.673], [4.698, 8.755, 17.226], [0.954, 9.136, 20.495], [2.57, 1.388, 19.211], [2.911, 1.674, 24.629], [2.909, 4.115, 24.58], [9.873, 0.068, 20.952], [8.007, 4.141, 20.477], [9.905, 1.675, 24.629], [2.911, 6.925, 24.629], [6.408, 5.34, 20.903], [5.262, 4.446, 15.551], [6.264, 6.534, 19.087], [1.368, 3.067, 14.432], [6.409, 9.365, 24.577], [8.16, 1.357, 22.803], [4.66, 6.604, 22.81], [2.959, 10.177, 20.799], [9.907, 0.239, 23.102], [4.613, 3.817, 20.473], [6.408, 6.922, 24.628], [9.909, 6.925, 24.627], [4.665, 9.328, 22.616], [4.656, 4.076, 22.62], [2.909, 0.239, 23.101], [10.327, 0.482, 13.749], [9.653, 1.832, 17.117], [1.158, 1.352, 22.818], [4.851, 9.169, 20.455], [4.661, 8.073, 24.201], [8.366, 2.464, 19.404], [2.91, 9.366, 24.57], [8.159, 2.823, 24.198], [6.495, 1.269, 19.319], [6.383, 2.802, 20.74], [8.159, 4.081, 22.616], [6.414, 1.672, 24.626], [8.158, 8.073, 24.202], [9.908, 4.116, 24.573], [6.412, 0.236, 23.101], [2.923, 5.28, 20.952], [2.844, 2.748, 20.754], [8.192, 3.237, 17.26], [8.191, 8.898, 20.455], [6.579, 2.162, 17.407], [1.159, 2.825, 24.206], [5.369, 9.918, 15.744], [2.91, 5.487, 23.106], [9.904, 9.366, 24.574], [9.909, 7.979, 20.77], [7.99, 7.61, 18.875], [2.954, 7.849, 16.586], [0.969, 0.022, 18.95], [4.082, 1.784, 15.444], [4.514, 3.181, 17.091], [4.587, 2.018, 19.177], [5.043, 3.539, 13.422], [4.547, 7.696, 19.081], [6.794, 5.836, 15.348], [1.762, 8.135, 14.388], [9.618, 2.846, 13.797], [8.585, 8.791, 16.922], [0.659, 2.548, 19.618], [1.541, 1.087, 15.823], [3.288, 2.092, 12.634], [7.629, 7.776, 12.093], [3.221, 10.282, 11.677], [1.577, 8.029, 18.933]]}, "structure_after_r2SCAN": {"cell_angstrom": [10.5, 10.5, 30.0], "elements": "O O O O O O O O O O Si O O Si O Si O Si Si Si O O Si O Si Si O O O O O O O O O Si Si Si Si O O O O Si Si Si Si O O O O O O Si O Si Si Si O Si Si O O O Si O O O O O O O O O Hf O O Hf O O O O Hf Hf O Hf Hf O O O O O O O Hf Hf Hf O O O Hf O O O O Hf O O O O O Hf Hf O O O O Hf O O O Hf Hf O O Hf Hf O O O Hf O Hf O O Hf Hf O Hf O Hf O O O O O O Ho O Sr O Ho Sr Sr Sr O Sr O O Sr O", "tags": "11111101011001100110110011000111111010000000110010101101010001010100000021221212222211112112111112211221111222121222221121212211222221111121221111111111111111111", "positions_angstrom": [[2.848, 4.564, 12.741], [3.298, 10.03, 14.188], [9.687, 10.286, 11.161], [1.602, 0.231, 10.173], [9.684, 3.699, 10.389], [1.339, 5.143, 10.722], [4.453, 9.65, 7.132], [10.003, 8.399, 12.953], [8.537, 1.467, 6.684], [8.727, 6.603, 14.285], [2.6, 5.734, 11.587], [7.376, 3.233, 5.371], [0.946, 4.693, 7.373], [4.629, 0.291, 14.741], [5.915, 0.085, 11.009], [6.876, 3.673, 9.294], [5.668, 2.308, 6.896], [6.437, 10.29, 12.576], [2.176, 3.045, 12.995], [7.638, 4.477, 6.412], [7.427, 4.774, 10.356], [6.943, 2.137, 9.838], [7.037, 1.801, 6.156], [3.736, 7.984, 9.191], [2.097, 8.637, 17.446], [0.12, 10.346, 9.841], [4.227, 7.091, 6.785], [0.634, 2.072, 6.964], [2.06, 8.692, 7.266], [6.387, 7.169, 16.892], [2.457, 7.18, 12.196], [3.827, 5.608, 10.488], [7.991, 10.383, 12.966], [0.922, 2.85, 11.937], [9.434, 5.96, 11.695], [10.15, 5.696, 7.396], [8.989, 7.108, 12.796], [1.544, 3.213, 7.702], [5.978, 0.838, 9.543], [6.539, 0.26, 5.779], [0.088, 8.867, 9.098], [5.784, 6.479, 8.761], [7.687, 3.846, 7.91], [4.573, 2.698, 8.022], [6.148, 7.451, 12.446], [4.659, 6.831, 9.865], [0.469, 8.68, 7.516], [9.09, 5.178, 6.271], [5.359, 7.575, 11.068], [5.279, 3.87, 8.936], [5.752, 8.91, 13.073], [10.352, 9.984, 6.74], [2.671, 2.375, 17.604], [9.596, 9.996, 12.728], [9.738, 0.863, 8.871], [0.792, 3.632, 10.54], [5.798, 6.813, 7.154], [9.027, 5.181, 10.326], [4.536, 1.378, 8.978], [9.944, 0.983, 7.27], [3.575, 8.362, 7.602], [5.918, 6.179, 13.368], [6.461, 5.6, 6.325], [0.817, 8.925, 16.47], [6.073, 9.755, 6.995], [5.65, 0.865, 13.489], [9.519, 5.755, 8.89], [6.605, 8.215, 6.843], [3.15, 3.108, 7.361], [6.627, 10.364, 8.411], [1.504, 2.949, 9.29], [10.481, 7.232, 6.999], [4.881, 1.175, 22.728], [8.261, 3.916, 15.424], [1.378, 7.896, 24.117], [1.376, 9.15, 22.534], [6.651, -0.154, 20.894], [6.627, 5.312, 23.017], [5.66, 9.896, 18.623], [1.381, 6.425, 22.73], [6.627, 3.937, 24.487], [8.375, 9.152, 22.534], [10.128, 5.314, 23.017], [4.88, 2.645, 24.119], [5.154, 4.637, 18.707], [1.519, 3.972, 20.546], [10.035, 0.976, 18.926], [10.124, 4.724, 20.827], [8.378, 6.428, 22.727], [7.967, 4.716, 18.469], [8.423, 10.176, 18.746], [1.381, 3.899, 22.537], [6.615, 7.752, 20.705], [3.188, 9.914, 17.613], [4.9, 8.618, 17.163], [1.155, 8.992, 20.41], [2.774, 1.233, 19.151], [3.13, 1.497, 24.545], [3.128, 3.938, 24.496], [10.076, -0.086, 20.845], [8.224, 3.976, 20.41], [10.123, 1.499, 24.544], [3.13, 6.749, 24.545], [6.627, 5.177, 20.833], [5.342, 4.359, 15.513], [6.473, 6.39, 19.044], [1.447, 2.993, 14.411], [6.628, 9.189, 24.493], [8.379, 1.18, 22.719], [4.878, 6.427, 22.726], [3.168, 10.025, 20.721], [10.126, 0.062, 23.018], [4.824, 3.645, 20.404], [6.627, 6.746, 24.544], [10.128, 6.748, 24.543], [4.884, 9.152, 22.532], [4.875, 3.9, 22.536], [3.128, 0.063, 23.017], [10.432, 0.364, 13.76], [9.85, 1.757, 17.012], [1.377, 1.175, 22.734], [5.066, 9.014, 20.381], [4.88, 7.896, 24.117], [8.584, 2.314, 19.321], [3.128, 9.19, 24.486], [8.378, 2.646, 24.113], [6.702, 1.117, 19.231], [6.602, 2.639, 20.654], [8.378, 3.904, 22.531], [6.633, 1.496, 24.542], [8.377, 7.897, 24.118], [10.127, 3.94, 24.489], [6.63, 0.06, 23.017], [3.141, 5.102, 20.871], [3.055, 2.578, 20.7], [8.38, 3.136, 17.207], [8.404, 8.756, 20.371], [6.765, 2.072, 17.344], [1.378, 2.648, 24.122], [5.525, 9.814, 15.683], [3.129, 5.31, 23.022], [10.123, 9.19, 24.49], [10.119, 7.835, 20.682], [8.2, 7.454, 18.808], [3.162, 7.727, 16.518], [1.169, -0.132, 18.841], [4.228, 1.684, 15.413], [4.7, 3.06, 17.063], [4.791, 1.861, 19.111], [5.111, 3.43, 13.42], [4.748, 7.552, 19.012], [6.887, 5.726, 15.311], [1.935, 7.998, 14.368], [9.679, 2.682, 13.84], [8.809, 8.55, 16.828], [0.863, 2.357, 19.574], [1.714, 1.002, 15.777], [3.325, 2.033, 12.596], [7.693, 7.698, 12.033], [3.246, 10.258, 11.646], [1.78, 7.888, 18.847]]}, "notes_on_the_results": {"known_limit": "Where our DFT code holds a lanthanide's 4f shell in the core, it uses pslibrary's PAW files with an added f projector. That projector was set by agreement with VASP, so a repeat in VASP isn't wholly independent. "}, "run_times": ["melt and quench of 2 cells with the learned potential PET-MAD, 64 runs (161 atoms): 2,515 to 6,656 s each on 4 vCPUs (AMD EPYC, Intel Xeon).", "r²SCAN relaxation in our DFT code, 128 runs (161 atoms): 128 to 1,848 s each on 16 vCPUs (AMD EPYC, Intel Xeon).", "HSE06 single point in our DFT code, 4 runs (161 atoms): 502 to 836 s each on 16 vCPUs (AMD EPYC, Intel Xeon)."]}